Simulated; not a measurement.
{"formula": "Ti3AlC4", "space_group": "Pm-3m", "property": "barrier to an atom's migration", "of": {"atom": "C", "mechanism": "vacancy", "path": "the easiest"}, "method": {"name": "r²SCAN in a supercell, on paths from nudged elastic bands in the learned potential PET-MAD", "program": "The DFT code, with UPET 0.3.1 and ASE 3.30 for the paths"}, "notes": ["The barrier is the least energy, above the lowest form of one isolated vacancy, at which the hops that were found join into an endless path. The energy to make the vacancy, its binding to other defects, and zero-point motion are left out.", "The supercell has 64 atoms and repeats every 8.6 Å, with the crystal's lattice held. The vacancy is neutral, since the crystal is a metal.", "The potential's own values and the hops' lengths come from structures that the learned potential PET-MAD relaxed and DFT didn't. The potential was trained on r²SCAN.", "Within one search, any second potential only recalculates the energies, with no atom moved, and its figures aren't given here.", "An element's sites are numbered in the order in which the structure lists them.", "Fixed settings of the search for hops, unless a run says otherwise: BFGS relaxes the defect's forms to 0.015 eV/Å or for 150 steps, whichever comes first. A band starts with 5 to 9 images between its ends, and has springs of 1 eV/Å² and the improved tangent. FIRE moves it to 0.3 eV/Å or for 25 steps, and then, with its top image climbing and looser limits for the others, to 0.04 eV/Å or for 80 steps. A band that passes a resting place is split there. A top image that hasn't settled is then moved on its own, by BFGS. A hop is given up if its ends relax to other places, if over 0.12 eV/Å is left on its top image, or if an atom jumps over 2.2 Å between images. In a larger cell BFGS relaxes each form and saddle to 0.01 eV/Å or for 110 steps, with a saddle kept from moving along its band. Any band still running 120 minutes into the search is stopped, and so is any relaxation at 180 minutes.", "Fixed settings of DFT's correction of a hop: it takes up to 10 quasi-Newton steps, which start from the potential's force constants and move no atom over 0.2 Å. They end once the next is predicted to change the energy by under 0.02 eV, or 0.06 after the last that is allowed, and that change is added. A saddle whose first forces reach 0.15 eV/Å (rms) is also tested by a step off it, if any step is left."], "caution": "Some of these results are doubtful; see the notes after them.", "structure": {"cell": {"a": 4.314}, "sites": [["Ti", "3c", 0, 0.5, 0.5], ["Al", "1a", 0, 0, 0], ["C", "1b", 0.5, 0.5, 0.5], ["C", "3d", 0.5, 0, 0]], "relaxed_in": "r²SCAN", "starting_structure": "an ordered model of a disordered alloy, made by putting other elements into a structure from the Materials Project or the Crystallography Open Database and relaxing it with the learned potential PET-OMat"}, "values": {"barrier_eV": 1.6, "path_crosses_the_crystal": "in all three directions", "hops_calculated_in_DFT": [{"between": "the split form on C2/C2 and C2", "length_Å": 1.85, "saddle_above_the_lowest_form_eV": 1.6}], "energy_above_the_lowest_form_eV": {"the split form on C2/C2": 0.0, "C2": 0.64}, "neighbours_of_the_moving_atom": {"at_the_limiting_saddle": "1 Al at 2.01 Å and 3 Ti at 2.09 to 2.38 Å", "nearest_other_atom_there": "C at 2.02 Å", "nearest_Al_there_had_they_not_moved": "1.73 Å", "nearest_Al_when_it_is_on_its_lattice_site": "2 at 2.16 Å"}, "by_the_learned_potential_alone": {"barrier_without_size_correction_eV": null, "energies_along_the_limiting_hop_without_size_correction_eV": [0.0, 0.27, 0.88, 1.38, 1.6, 0.95, 0.1], "limiting_hop_bows_by_Å": 0.2}}, "ground_state": {"method": "r²SCAN", "program": "dft", "energy_above_hull_meV_per_atom": 233, "magnetic_order": "none"}, "notes_on_the_results": {"notes": ["As the potential relaxes it in this supercell, without DFT, the vacancy is split, with one C between two empty sites, C2 and C2, that lie 3.05 Å apart (that C has 1 Al at 1.98 Å, 3 Ti at 2.11 to 2.15 Å and 1 C at 1.39 Å). It is 0.11 eV higher at C2 and 1.97 eV higher at C1.", "The barrier isn't corrected for the strain between the defect and its periodic copies, which is often worth 0.1 eV. The potential's correction, from a cell of 256 atoms (14.9 Å), wasn't applied, since the potential is too far from r²SCAN here.", "On the potential's vacancy and saddle, r²SCAN found forces of 0.20 eV/Å (rms). Relaxing them in r²SCAN moved atoms by up to 0.07 Å. That took 2 steps for the vacancy and 1 step for the saddle.", "The potential's own barrier has no value, since the vacancy's forms shift against each other by 1.06 eV between supercells of 64 and 256 atoms. Taken as they stand, its energies give 1.60 eV in this supercell.", "The search follows a limited number of forms and hops, and can miss a lower path. Of 14 candidate hops, 2 were followed to a saddle."]}, "run_times": {"this_property": ["The learned potential PET-MAD, relaxations and nudged elastic bands for a vacancy's hops (63 atoms, at least 2 paths, minima and saddles relaxed again with 255 atoms): 4.4 min on 16 vCPUs (Intel Xeon).", "The learned potential PET-MAD, finite-difference Hessian to precondition DFT's steps, 3 runs (63 atoms): 36 to 42 s each on 4 vCPUs (Intel Xeon), summing to 2.0 min.", "r²SCAN single point, 8 runs (63 atoms, 5×5×5 k-mesh): 22 s to 2.4 min each on 16 vCPUs (AMD EPYC), summing to 12 min.", "Together these used 4.5 vCPU-hours."]}}